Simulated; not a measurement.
{"formula": "SrFe4Sn6", "space_group": "Fmm2", "property": "magnetic moments under pressure", "method": {"name": "r²SCAN, from cells of slightly less and more volume with the shape and atoms relaxed, at 0 K", "program": "dft", "known_error": "In our tests of r²SCAN on three strongly magnetic metals, the net moment's fall with pressure was within 12% of the measured one in two of them, but three times too small in YFe₂, and in 29 crystals whose d ln m/d ln V was 1 or more, another meta-GGA found no magnetic order in half, and typically differed by a factor of two in the rest."}, "notes": ["The values leave out spin–orbit coupling.", "The remaining notes are on the crystal's structure and ground state.", "r²SCAN puts the magnetic metals Cr, Fe and Co too low in energy beside many of their compounds, so one that has been made can seem unstable, most of all where that element is among its competing phases. r²SCAN puts grey tin, the reference for Sn, about 0.1 eV per atom too far below white tin, the metal (against the real difference in Mehl et al., arXiv:2010.07168). So a metal's formation energy can be about 0.1 eV too high for each Sn atom, as our fit to measured intermetallics also finds, with a wide scatter. That changes its energy above the hull only where elemental Sn is a competing phase.", "r²SCAN can give a metal moments that are too large, or that the real one lacks, and can choose the wrong order."], "structure": {"cell": {"a": 9.592, "b": 10.329, "c": 9.53}, "sites": [["Sr", "4a", 0, 0, 0], ["Fe", "8c", 0, 0.149, 0.4456], ["Fe", "8d", 0.1297, 0, 0.5941], ["Sn", "8b", 0.25, 0.25, 0.0085], ["Sn", "8c", 0, 0.2099, 0.7232], ["Sn", "8d", 0.1882, 0, 0.304]], "relaxed_in": "r²SCAN", "starting_structure": "a calculated one from the Alexandria database"}, "values": {"log_moment_slope_with_log_volume": 0.72, "hydrostatic_bulk_modulus_GPa": 66.3}, "ground_state": {"method": "r²SCAN", "program": "dft", "energy_above_hull_meV_per_atom": 159, "magnetic_order": "ferromagnetic"}, "notes_on_the_results": {"notes": ["With 2% less and more volume (steps of 0.02 in ln V), and the shape and atoms relaxed, in the same magnetic order, the pressure changes by +1.39 and −1.26 GPa, which is a bulk modulus of 66.3 GPa. Each 1% of volume changes a by 0.33%, b by 0.42% and c by 0.24%.", "The integral of the spin density's size, which is 1.11 μB per atom, changes by −1.49% when squeezed and by +1.39% when stretched, so d ln m/d ln V is 0.72. The net moment changes by −0.150 and +0.134 μB per formula unit.", "The remaining notes are on the crystal's structure and ground state.", "The crystal's relaxation began in space group Cm with 11 atoms in the primitive cell, and ended within 0.03 Å of the higher symmetry of space group Fmm2."]}, "run_times": {"this_property": ["r²SCAN relaxation in a fixed cell, 8 runs (11 atoms, 432 k-points, spin-polarised): from 61 s (2 steps) to 2.4 min (4 steps) on 16 vCPUs (Intel Xeon), summing to 14 min."]}}